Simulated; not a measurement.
{"formula": "WSeS", "space_group": "P-6m2", "property": "vacancy", "of": {"defect": "W vacancy", "site": ["W", "1d", "1/3", "2/3", 0.5], "charge": 0}, "method": {"name": "r²SCAN+rVV10 supercell, relaxed in a fixed cell", "program": "our DFT code", "known_error": "In 25 pure metals the vacancy's energy was 0.3 eV from the measured one on average and up to 1.1 eV off, and five vacancies other than O's in compounds with a gap were 0.2 to 1.1 eV too low; no alloy or metallic compound was checked, and of magnetic compounds only two oxides, whose O vacancies were 0.3 and 0.9 eV too high."}, "notes": ["It is in a supercell of 72 atoms that repeats every 11.2 Å.", "In the compound the chemical potential of W is at most its element's, and wherever it is lower, the vacancy costs less by as much.", "Only the neutral defect was calculated, though in a crystal with a gap a charged one may cost less.", "An element's sites are numbered in the order in which the structure lists them.", "The values leave out spin–orbit coupling.", "The remaining notes are on the crystal's structure and ground state.", "With spin–orbit coupling a gap in r²SCAN+rVV10 is usually too narrow, so it needn't be nearer the real one than the gap without."], "caution": "The crystal's structure or ground state is in some doubt; see the notes after the results.", "structure": {"cell": {"a": 3.232, "c": 12.826}, "sites": [["W", "1a", 0, 0, 0], ["W", "1d", "1/3", "2/3", 0.5], ["Se", "2g", 0, 0, 0.3682], ["S", "2h", "1/3", "2/3", 0.1203]], "relaxed_in": "r²SCAN+rVV10", "starting_structure": "a calculated one from the Alexandria database"}, "values": {"formation_energy_with_its_atom_put_in_its_element_eV": 5.64, "element_as": "bcc W (space group Im-3m)", "change_of_net_moment_muB": 0.0}, "ground_state": {"method": "r²SCAN+rVV10", "program": "our DFT code", "energy_above_hull_meV_per_atom": 13, "magnetic_order": "none"}, "repeats": [{"of": "a vacancy", "report": ["Vacancy of W, by VASP in r²SCAN+rVV10, with the atoms where our DFT code left them: 5.58 eV, against bcc W (space group Im-3m). VASP was run without spin, since the first relaxation ended with no moment, so it doesn't check the moment.", "It ran on the relaxation's k-points, where it gave 5.56 eV, and takes the first calculation's correction for finer ones. Its own bands weren't checked for crowding by electrons or holes.", "The repeat keeps the first calculation's atoms and supercell, so it doesn't show whether a lower form was missed, or test the supercell's size."]}], "notes_on_the_results": {"notes": ["Of the sites that DFT relaxed, the cheapest is W2. With no atom moved, it would take 5.83 eV in a run without spin, and perhaps far less with spin.", "Relaxing moves the nearest atoms: 6 Se by between 0.24 Å inwards and 0.18 Å outwards.", "The crystal's gap in r²SCAN+rVV10 is 0.84 eV, and the vacancy leaves 4.0 empty states in it, about 0.6 eV above the valence band. Further empty levels lie down to about 0.2 eV under the conduction band, and its filled levels lie up to about 0.2 eV above the valence band.", "A learned potential (PET-OMat) gave DFT its first guess, and found no other low minimum by pushing the atoms around this vacancy. Five further starting structures for DFT, on one of the sites, had a new bond or two between the vacancy's anions. One of those gave the lowest form, though those anions moved apart again. Such a starting structure might lower another site too. Also relaxed: W2 from its first guess, 0.05 eV higher (its largest move is W's 0.05 Å and its highest filled level lies about 0.3 eV above the valence band). A further site was relaxed only with that potential, which puts W1 higher, though it can misrank them.", "The remaining notes are on the crystal's structure and ground state.", "The crystal's relaxation began in space group P3m1 with 6 atoms in the primitive cell, and ended within 0.03 Å of the higher symmetry of space group P-6m2.", "At its size, the gap in r²SCAN+rVV10 is typically 20 to 40% too narrow, by our tests, and can be under half the real one."]}, "run_times": {"this_property": ["The learned potential PET-OMat, relaxations of a supercell with a vacancy (71 atoms, 2 defect positions): 37 s on 16 vCPUs (AMD EPYC).", "Our DFT code, r²SCAN+rVV10 relaxation in a fixed cell, 7 runs (2×2×2 k-mesh): from 35 s (71 atoms, 5 steps) to 5.2 min (71 atoms, 8 steps) on 16 vCPUs, summing to 18 min.", "Our DFT code, r²SCAN+rVV10 single point, 15 runs (71 atoms): from 30 s (2×2×2 k-mesh) to 4.4 min (48 k-points) on 16 vCPUs, summing to 25 min.", "Our DFT code, r²SCAN+rVV10 single point, 2 runs (6 atoms): 9 s (96 k-points) and 12 s (576 k-points) on 4 vCPUs (AMD EPYC).", "Together these used 11 vCPU-hours.", "Its runs, timed or not, include those on the perfect crystal, but not any shared ones behind its element's energy."]}}